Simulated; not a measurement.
{"material": "amorphous C₆₅B₃₅ at 2.583 g/cm³", "nominal_atomic_percent": {"B": 35.0, "C": 65.0}, "how_its_cells_were_made": "Learned potentials (NEPs) cooled 6 melts of about 100 atoms (starting temperature 3700 to 3900 K) at 8 to 130 K/ps, at the stated density. Of several coolings of each, the amorphous one of lowest energy was annealed by the learned potential PET-MAD. The amorphous ones were 4 from NEP89. VASP, in r²SCAN+rVV10 without spin, then relaxed each glass's atoms at 0 K. Springs hindered gas molecules from forming while it was hot. The density is an input. So fast a quench leaves far more dangling bonds than a real film has, and the composition may really crystallise or unmix.", "cell": "Number 4 of 4. One cell's values scatter about the glass's.", "atoms_in_the_cell": {"B": 34, "C": 64}, "structure": {"method": "A learned potential's quench, last relaxed in r²SCAN+rVV10 by our DFT code.", "cubic_cell_side_angstrom": 9.006, "positions_angstrom": {"B": [[4.14, 0.4, 3.97], [8.33, 2.91, 2.93], [4.0, 6.99, 2.72], [0.88, 5.21, 2.6], [7.07, 2.78, 4.44], [7.06, 8.64, 8.07], [1.09, 7.44, 0.84], [1.16, 4.94, 4.66], [6.82, 0.64, 2.53], [3.3, 6.05, 4.05], [8.67, 2.67, 5.05], [0.13, 0.68, 1.52], [0.46, 4.18, 8.16], [7.05, 5.03, 3.7], [3.22, 2.12, 6.2], [2.59, 5.3, 6.35], [2.41, 8.65, 6.96], [2.81, 3.42, 3.88], [3.88, 6.42, 1.08], [1.42, 3.62, 6.48], [1.63, 2.75, 1.56], [2.32, 4.37, 1.97], [2.25, 7.38, 3.19], [6.53, 0.23, 4.72], [4.79, 4.11, 5.13], [6.68, 6.38, 2.58], [7.04, 4.59, 1.95], [2.46, 5.62, 8.54], [8.47, 4.89, 6.44], [6.48, 6.21, 6.04], [2.27, 8.77, 4.39], [7.75, 6.54, 3.98], [4.73, 6.09, 7.73], [8.61, 7.45, 2.88]], "C": [[8.91, 2.81, 8.09], [0.25, 0.85, 3.23], [0.01, 6.39, 6.26], [5.7, 8.69, 1.94], [7.8, 8.57, 5.45], [2.24, 7.14, 4.85], [1.36, 6.18, 5.57], [5.14, 8.72, 4.93], [3.15, 8.71, 2.95], [1.63, 2.05, 6.52], [4.98, 6.52, 6.19], [2.08, 2.2, 0.13], [3.05, 8.08, 5.69], [0.07, 5.45, 8.74], [6.07, 3.98, 7.45], [3.26, 4.99, 0.87], [2.43, 0.68, 0.42], [1.1, 6.49, 8.6], [4.2, 3.9, 0.23], [8.45, 4.47, 2.88], [0.46, 0.51, 8.17], [4.46, 8.6, 8.64], [7.86, 6.23, 0.05], [6.14, 1.62, 3.92], [0.23, 7.25, 7.49], [0.57, 1.54, 5.56], [2.8, 2.77, 2.54], [0.09, 0.11, 5.78], [0.31, 3.97, 5.44], [5.38, 1.58, 7.76], [4.92, 3.11, 1.37], [6.21, 3.29, 1.83], [8.29, 8.97, 2.62], [7.89, 7.36, 8.26], [3.89, 1.79, 7.59], [4.27, 7.09, 8.77], [0.42, 1.98, 2.23], [0.98, 6.84, 2.31], [3.25, 0.38, 8.13], [3.32, 0.3, 1.58], [7.22, 5.87, 1.22], [7.71, 2.12, 7.95], [5.52, 7.41, 2.47], [6.87, 2.27, 2.68], [8.02, 0.75, 8.09], [0.82, 8.57, 7.04], [3.9, 2.81, 4.86], [1.06, 1.88, 8.0], [0.95, 0.56, 4.49], [4.63, 1.87, 3.73], [3.19, 3.0, 8.43], [2.29, 4.23, 7.65], [6.38, 4.16, 4.9], [4.57, 0.06, 1.11], [5.06, 4.6, 8.14], [4.17, 2.47, 2.39], [4.49, 7.81, 5.68], [6.37, 2.57, 7.71], [4.0, 5.43, 5.52], [5.66, 0.21, 8.05], [7.77, 7.07, 5.52], [6.87, 4.71, 6.37], [1.06, 9.0, 0.5], [2.26, 4.86, 3.57]]}}, "density": {"method": "It's an input.", "g_per_cm3": 2.58}, "pressure": {"method": "The static pressure at that density, in r²SCAN+rVV10 by our DFT code.", "known_error": "It was within 1.5 GPa of VASP's in 19 films. It depends on the quench, and isn't a prediction of a deposited film's stress.", "gpa": 1.9}, "thermal_conductivity": {"method": "Calculated by the harmonic theory of Allen and Feldman, in r²SCAN+rVV10 without spin, by our plane-wave PAW DFT code. That relaxed the cell's atoms again at its volume, to 0.003 eV/Å, and found its force constants by perturbation theory, at 500 eV and the k-point (¼, ¼, ¼). They were interpolated to 4×4×4 wavevectors. The long-ranged forces of the Born charges are left out in this cell, where the filled and empty levels at that k-point, which may be a defect's, lie within 0.5 eV, and the levels there are smeared by 0.05 eV. A mode's diffusivity sums its couplings to the others by the heat flux, and we gave that sum's delta function a Gaussian's standard deviation of 2.6 meV, which is four spacings of the lower half of the modes. The modes have Bose–Einstein statistics, and the structure is frozen at every temperature. Anharmonicity, the long free paths of sound waves, any electrons' heat and a film's interfaces are left out.", "known_error": "It failed its check, and can read far too low. For 17 films of silicon nitride, silicon and carbon at room temperature, it gave a median 0.7 of the measured value, and 0.4 to 1.0 for eight in ten. It told them apart no better than one constant does. Hydrogenated silicon came out at a third of the measured value, and a bulk diamond-like carbon at under a tenth. Three carbon films read 0.8 to 1.5 at room temperature, and 0.4 to 0.9 at 100 K.", "cautions": ["Some of these results are doubtful; see the notes after them."], "at_300_k_w_per_m_k": 1.9, "along_x_y_and_z_at_300_k_w_per_m_k": [2.1, 2.15, 1.46], "by_temperature_w_per_m_k": {"100 K": 0.455, "150 K": 0.854, "200 K": 1.25, "250 K": 1.61, "300 K": 1.9, "400 K": 2.33, "500 K": 2.61, "600 K": 2.79}, "notes_on_the_results": {"cautions": ["In this cell, halving or doubling the Gaussian changes the value at 100 K by 31%."]}}, "notes_on_the_results": {"remarks": ["2 of the 6 melts ended with crystallites or stacked layers, and are left out."]}, "run_times": ["r²SCAN+rVV10 relaxation, perturbation theory and Allen–Feldman sums in our DFT code (98 atoms): 278 s on 16 vCPUs (AMD EPYC)."]}